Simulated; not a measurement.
{"formula": "TiPd7Cu4", "space_group": "P-3m1", "property": "Bader charges", "method": {"name": "r²SCAN, with Bader's analysis of the density", "program": "our DFT code", "known_error": "In our tests on over 100 crystals, our DFT code's and VASP's mean charges of an element differed by 0.01 e in the median, and by about 0.3 e at most, in perchlorates, where our DFT code's match a calculation with all the electrons."}, "notes": ["Sites are numbered by element in the order of the structure's list, and are given only where an element's atoms differ by 0.05 e or more.", "A Bader charge is not an oxidation state: in a salt it's usually smaller, and in an alloy it also counts how the atoms share the space.", "Our own script averages the atoms' charges, and gives any maximum of the density on a bond between two like atoms of a non-metal or metalloid to those atoms.", "Electrons between the atoms, as in an electride, count as an atom's unless the density has a maximum there."], "values": {"mean_charges_e": {"Ti": 1.6, "Pd": -0.34, "Cu": 0.2}, "charges_of_unlike_sites_e": {"Pd1": -0.21, "Pd2": -0.31, "Pd3": -0.57, "Pd4": -0.2, "Cu1": 0.25, "Cu2": 0.15}, "mean_basin_volumes_Å3": {"Ti": 9.0, "Pd": 16.1, "Cu": 11.3}}, "structure": {"cell": {"a": 4.285, "c": 10.487}, "sites": [["Ti", "1a", 0, 0, 0], ["Pd", "1b", 0, 0, 0.5], ["Pd", "2c", 0, 0, 0.2374], ["Pd", "2d", "1/3", "2/3", 0.0828], ["Pd", "2d", "1/3", "2/3", 0.3486], ["Cu", "2d", "1/3", "2/3", 0.5922], ["Cu", "2d", "1/3", "2/3", 0.829]], "relaxed_in": "r²SCAN", "starting_structure": "a calculated one from the Alexandria database"}, "ground_state": {"method": "r²SCAN", "program": "our DFT code", "energy_above_hull_meV_per_atom": 73, "magnetic_order": "none"}, "run_times": {"this_property": ["Our DFT code, r²SCAN single point with Bader charges (12 atoms, 576 k-points): 48 s on 4 vCPUs (Intel Xeon)."]}}